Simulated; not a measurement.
{"formula": "Ba3MgRu2O9", "space_group": "P6_3/mmc", "property": "Bader charges", "method": {"name": "r²SCAN, with Bader's analysis of the density", "program": "our DFT code", "known_error": "In our tests on over 100 crystals, our DFT code's and VASP's mean charges of an element differed by 0.01 e in the median, and by about 0.3 e at most, in perchlorates, where our DFT code's match a calculation with all the electrons."}, "notes": ["Sites are numbered by element in the order of the structure's list, and are given only where an element's atoms differ by 0.05 e or more.", "A Bader charge is not an oxidation state: in a salt it's usually smaller, and in an alloy it also counts how the atoms share the space.", "Our own script averages the atoms' charges, and gives any maximum of the density on a bond between two like atoms of a non-metal or metalloid to those atoms.", "The remaining notes are on the crystal's structure and ground state.", "r²SCAN can choose the wrong magnetic order, or give one to a crystal that really has none."], "caution": "The crystal's structure or ground state is in some doubt; see the notes after the results.", "structure": {"cell": {"a": 5.773, "c": 14.167}, "sites": [["Ba", "2b", 0, 0, 0.25], ["Ba", "4f", "1/3", "2/3", 0.0904], ["Mg", "2a", 0, 0, 0], ["Ru", "4f", "1/3", "2/3", 0.6536], ["O", "6h", 0.5165, 0.033, 0.25], ["O", "12k", 0.1717, 0.3434, 0.5833]], "relaxed_in": "r²SCAN", "starting_structure": "a calculated one from the Materials Project"}, "values": {"mean_charges_e": {"Ba": 1.61, "Mg": 1.77, "Ru": 2.02, "O": -1.18}, "charges_of_unlike_sites_e": {"O1": -1.15, "O2": -1.2}, "mean_basin_volumes_Å3": {"Ba": 21.8, "Mg": 4.6, "Ru": 9.7, "O": 12.8}}, "ground_state": {"method": "r²SCAN", "program": "our DFT code", "energy_above_hull_meV_per_atom": 0, "magnetic_order": "antiferromagnetic"}, "notes_on_the_results": {"notes": ["The remaining notes are on the crystal's structure and ground state.", "Against the structure on which the magnetic orders were first compared, the lowest one's relaxation strains the crystal by up to 1.8% and shifts atoms by up to 0.11 Å.", "Without a U, the gap in r²SCAN of a compound with moments on an open d shell can be several times too narrow.", "The ground state leaves out spin–orbit coupling, which is strong on Ru, and can change or remove the moments, and with them the order and any gap."]}, "run_times": {"this_property": ["Our DFT code, r²SCAN single point with Bader charges (30 atoms, 147 k-points, spin-polarised): 38 s on 16 vCPUs (AMD EPYC)."]}}